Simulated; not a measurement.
{"film": "HfN", "face": "HfN(100)", "precursor": "Hf(N(CH3)2)4", "co_reactants": ["(CH3)2NNH2"], "about": "A calculated cycle of thermal atomic layer deposition (ALD), in growth on one face of the film itself, so it says nothing of nucleation on another material. Its values are calculated, and use a measurement only where they say so. The precursor and the process may never have been tried, and volatility wasn't calculated. * marks an adsorbed species, (g) a gas and (s) a solid. Formulas show which atoms are joined, and no multiple bonds.", "caveat": "In rev-vdW-DF2's tests of this slab with Cl, CO and an adatom, a finer k-mesh than the energies' moved an energy of adsorption by up to 0.02 eV (1.1%), a wider cell (where the site was the same) by 0.01 eV (0.6%), and more held layers by 0.07 eV (3.0%), where the percentages are of those energies' mean size. Its low work function can bring the program's warning of density in the vacuum, but 7.5 Å more vacuum moved the energies of NH₃, NH₂ and Br by at most 0.001 eV (0.1% of their binding). Vibrations are taken on a rigid slab, so by the reduced mass the stretch of a bond to one of its N, other than H's, can be a quarter or more too low.", "series": ["Thermal ALD on HfN(100) with (CH3)2NNH2, in which the metal's precursor changes", "Thermal ALD on HfN(100) from Hf(N(CH3)2)4, in which the co-reactant changes", "Thermal ALD from Hf(N(CH3)2)4 and (CH3)2NNH2, in which the film or its face changes"], "conditions": "Hf(N(CH3)2)4 at 10 Pa for 2 s, then (CH3)2NNH2 at 100 Pa for 10 s, each followed by 5 s in vacuum.", "method": {"slab": "The slab was cut from the crystal at rev-vdW-DF2's lattice (a = 4.529 Å), and is 6.9 Å thick, with its lowest 50% of atoms held and Hf and N outermost. In rev-vdW-DF2 it had the lowest surface energy of 6 endings with the film's own formula, of 6 low-index faces that aren't polar, each in its smallest cell.", "dft": "Plane-wave PAW DFT in our DFT code. Each adsorbed fragment and each step was calculated alone on a slab about 11 to 14 Å wide. Learned potentials proposed poses and paths, and rev-vdW-DF2 gave the structures and the adsorbates' harmonic vibrations. r²SCAN+rVV10, optB88-vdW and RPBE are single points on those. optB88-vdW is close kin to rev-vdW-DF2, so their agreement shows little. RPBE has no dispersion, and can leave a molecule unbound on those structures, which acts as a false barrier to its landing, so its kinetics means little for bulky precursors.", "network": "The steps were listed by rule: the loss of each ligand, the scissions of small fragments, chosen transfers of H and of ligands, and the ways to volatile products. A step outside that list may be faster. A metal complex or silane that any of our cycles doses is taken only in the pose in which it lands, even where a step makes it on the face. Some have a form that is lower by 0.2 to about 2 eV, so such a step can be far too slow. A larger ligand breaks down only by the one or two routes that a rough search with the learned potential PET-MAD found easiest, and takes H in one order. That choice matters: for one Ru precursor, adding other cycles' carbon fragments cut the growth 7 to 600 times, and the precursor's own deposition thousands of times. On a nitride the metal can also take one NH3, or a fragment of it, which may have fewer H as ligands leave. It keeps that while its other ligands leave in one assumed order. The metal and its N then join a nitride as at a kink, bare or with one adsorbed O, or in the further run with one halogen, and nitrides can grow in every run. No N bridges two adsorbed metal atoms, and the slab's own N can be bonded to, but leaves only by way of the solid. An amine or a hydrazine gives the metal N only by breaking on the face. For crowding, species with only N, H and the metal count as a co-reactant's, whichever reactant brought their N.", "rates": "Harmonic transition-state theory, on the adsorbates' own modes less a saddle's lowest, with those under 50 cm⁻¹ raised to that, and ideal gases with their full entropy. There's no tunnelling, and equivalent paths count once. Diffusion and a molecule's landing in its adsorbed state are assumed to have no barrier. An atom joins or leaves a solid, with no barrier, as a bare adatom. On a flat face a lone one usually lies well above the solid, so the last ligand may leave more easily at a real step or island. A metal atom can also do so with one of the face's O, as at a kink, and in a further run with one halogen. Either can give etching, which may or may not be real. Where DFT's layers of a compound film's own elements, or of Al or Zn, gather into islands, atoms also pass straight between those and the solids, which can speed etching as well as growth, though a step's values are a lone adatom's. Other atoms first have to leave theirs.", "simulation": "Our own mean-field rate equations, with 15 sites a nm² and nothing fitted to measurements, ran from the clean face for up to 100 cycles. Residues can go on building up for thousands, so even a growth that isn't marked as still changing may later fall, or stop. By-products never return, one with a metal, Si or B but no C or H leaves no faster than its vapour pressure in that functional allows (where it isn't also a reactant, and the calculated solids and 100 Pa of O2 can make it up; RPBE's is often many powers of ten above the others', and can give false etching), and the face keeps its structure. In a cycle, residues stay on top and block the face, and a solid that their chemical potentials favour is only noted. The precursor was also run by itself, on the steps that all its cycles on this face share, and once more with its metal's carbides, nitrides, oxides and phosphides free to grow and one atomic layer of the film within reach. Any carbon of its own can also become graphite, with no barrier, in a third such run, and in no other. In those three its own O, and its N except on a nitride, are crowded as its other fragments are. No other solid has a surface of its own, so the model can miss the growth of an oxide that ends a real window. The cycles ended sooner only where they repeated exactly, or were very slow to integrate. Any others are marked as still changing if their deposit varied by over 5% plus 0.005 atoms a nm² in the last 30, unless they swing. A swing's mean can depend on the time steps. The metal and each calculated compound of the film's two elements can grow, with no barrier to nucleation or to mixing, though a bare metal atom reaches a compound only through its pure solid, and one atomic layer of the earlier film can react in each cycle, or in the whole of a reactant's run by itself. Many windows rest on that depth. Bare foreign adatoms that are under 1e-20 a site name no solid, unless the face also holds islands of them, or bare carbon chains.", "crowding": "A fragment's binding weakens as in DFT's layers of it, or of one with the same two or more atoms other than H, and steeply beyond the densest, which a small cell can make too sharp for a large ligand. Any other, and NH3, is raised by the layer's spreading pressure times its van der Waals footprint, and if it's volatile by at most its binding. Any attraction in DFT's layers is left out, unless single atoms gather into islands. A gas with a calculated vapour pressure counts as volatile above 1e-4 Pa, a sharp switch that can itself start or stop the growth. Only this cycle's own layers lend their curves, so another cycle on this face may crowd the same fragment differently. A molecule that may lie on top of the layer takes almost no room, so one that evaporates slowly can pile up past a layer. A metal complex's saddle is raised as its reactants are, and any other by the mean of its two sides. There are no hydrogen bonds between unlike species, so NH3 and H2O are hindered too much. In 5678 of our rev-vdW-DF2 calculations of a fragment or a saddle in a layer of another, made after this rule was chosen, the mean rise was 0.52 eV, and 0.80 eV by this rule, whose mean error was 0.50 eV (77% of the rises' mean size). 40% of those layers were of O, CO, Cl or F, and 75% on pure metals. A full layer can jam, since a step's products need their whole size in it, which can give a false lack of growth. Growth can be very sensitive to those sizes: making one residue 7% smaller cut one cycle's a hundredfold, and giving fragments that differ only in H their own sizes, in place of one, moved some onsets by over 200 K, in several functionals alike. The model also assumes that H crowds only H, that bare metal atoms crowd only each other, that a co-reactant's own O, N, halogen, Si, B, Al or Zn species crowd only each other (but for O beside a halide or oxide precursor), and that all the rest crowd each other. In DFT's layers those groups do crowd each other. The assumption stands in for a real layer's defects and for reactions on top of it, so the groups' amounts can add up to more than a real face holds. One further run has a single group. Where a layer was calculated in two cells, and its lone fragment binds more strongly in the wider one than in the narrower, that gain is left out, as is any smaller repulsion."}, "checks_against_measurements": ["This model missed our pass mark against published processes (70% of each outcome right, and temperatures within 50 K, better than guessing their median and 75% in order). So did an earlier version, whose cases guided its changes. It ran at its own doses, on flat faces, and is fitted to no case, but wasn't built blind to any. Growth counted, self-limited or not, at any temperature that the paper tried, unless one foreign solid stayed favoured. The figures are rev-vdW-DF2's. Its new cases are too few for a pass. Of 6 processes that grew the metal, it grew it in 3, but all of those are just old cases with one more dose. In 6 that grew an oxide or a nitride, it grew no metal, but nothing else either. For 7 precursors, its temperatures of decomposition were a mean 219 K from the published ones (42% of the absolute temperature; +162 K with its sign), or 120 K (23%; +40 K) if their carbon can become graphite, against 85 K for guessing their median. Many of the published ones are only upper bounds, and one is disputed. On the old cases, which are no test of the changes, it grew the metal in 19 of the 24 that did (RPBE in 4, and rev-vdW-DF2 in 2 if every adsorbate crowds every other), and wrongly in 3 of the 11 that didn't. It was off by 78 K (16%; +58 K) in 18 lowest reported temperatures of growth, against 47 K for guessing, and by 267 K (50%; +255 K) in 8 of decomposition, or 126 K (24%; +37 K) with graphite, against 86 K. Temperatures outside 50 to 650 °C count as those ends, and without graphite 9 of the 15 precursors didn't decompose below 650 °C. Most of the processes that grew the metal burn the ligands of Ru, Rh or Ir, and none confirms the model's growth from a chloride, or of a silicide or an aluminide.", "The model also missed our pass mark on published processes for Co, Cu, Ni, Pt, W and four nitrides, with no silicide or aluminide among them. They were listed beforehand, but the model was then changed after runs on closely related cycles, and a few weren't calculated. In rev-vdW-DF2 it grew the metal in 13 of 15 that did (7 if every adsorbate crowds every other, and 4 in RPBE), though two of those were only a Cu precursor's own decomposition. The count stayed at 13 until more of nitrogen's steps were added, which made it 14, but that came after these results had been seen, so the gain is no test. It grew the metal in just 2 of 12 more that had been set aside as poorer tests. It grew a conducting nitride in 2 of 10 that did, and only from 450 °C. Of 28 that gave an oxide, another nitride or nothing, it wrongly grew the conductor in 11 (4 with that crowding), and nothing in 14. With O₂ or O₃ as the only co-reactant, all 12 processes of Co, Cu, Ni and W really gave oxides, but it gave the metal in 7. It was off by a mean 122 K (23% of the absolute temperature; +89 K with its sign) in 11 lowest reported temperatures of growth, most of all on the nitrides, against 79 K for guessing their median. In 11 temperatures of decomposition, many only bounds and none on Cu or Ni, it was off by 264 K (51%; +264 K), or 135 K (26%; +84 K) with graphite, against 66 K. Those figures count as 650 °C the 2 that didn't grow below that, and the 7 that didn't decompose (1 with graphite).", "Against the tabulated enthalpies of 26 whole reactions of 12 precursors (halides, carbonyls and RuO₄), for each molecule of precursor, the mean absolute error was 1.57 eV (47% of the mean size) in rev-vdW-DF2, 1.59 (47%) in r²SCAN+rVV10, 1.94 (57%) in optB88-vdW and 1.76 (52%) in RPBE. Every one was too far uphill in every method, so the methods' spread doesn't show this error. VASP repeated three of them in all but RPBE, and was a further 0.05 to 0.36 eV uphill (2% to 13% of the error). In rev-vdW-DF2, 93 differences between them of over 0.3 eV (5.1 on average) were 15% off, and 95% had the right sign. So rev-vdW-DF2 missed our pass mark (0.5 eV and 15%). For 3 that burn two precursors' ligands, the mean absolute error was 5.53 eV (8.9% of the mean size) in rev-vdW-DF2, 4.46 (7.1%) in r²SCAN+rVV10, 5.67 (9.1%) in optB88-vdW and 4.88 (7.8%) in RPBE. So rev-vdW-DF2 missed our pass mark (the same).", "Against 15 barriers of small molecules on Ru, Rh, Ir and NiAl, derived from measurements (three are those of functionals that match molecular beams, one of them RPBE), the mean absolute error was 0.41 eV (46% of the mean size) in rev-vdW-DF2, 0.50 (55%) in r²SCAN+rVV10, 0.35 (39%) in optB88-vdW and 0.16 (18%) in RPBE. On average rev-vdW-DF2 put the 7 from the gas 0.56 eV (77%) too low, the 5 splittings on the surface 0.29 eV (31%) too low and the 3 recombinations 0.28 eV (22%) too high. In rev-vdW-DF2, 29 differences between them of over 0.2 eV (0.87 on average) were 58% off, and 86% had the right sign. So rev-vdW-DF2 missed our pass mark (0.2 eV and 25%, with differences under 50% off and 85% right in sign). RPBE met it. Trends between faces are barely tested. No measured case had a halogen, a precursor or a large ligand, or was on Mo or a silicide.", "Against 9 binding energies of H, O and small molecules on Ru, Rh and Ir, derived from measurements, the mean absolute error was 0.33 eV (29% of the mean size) in rev-vdW-DF2, 0.49 (43%) in r²SCAN+rVV10, 0.33 (29%) in optB88-vdW and 0.29 (25%) in RPBE. In rev-vdW-DF2, all of them were too strong. RPBE's error is mostly that of NH₃ and two alkanes, which it binds too weakly or not at all. In rev-vdW-DF2, 7 differences between them of over 0.2 eV (0.61 on average) were 25% off, and 100% had the right sign. So rev-vdW-DF2 missed our pass mark (0.2 eV and 25%, with differences under 50% off and 85% right in sign). Trends between faces are barely tested. No measured case had a halogen, a precursor or a large ligand, or was on Mo or a compound."], "this_network": {"fragments": 86, "steps": {"with a saddle": 170, "with no saddle on their lowest proposed path": 5, "with an estimated top": 4, "left out for want of a value": 1}, "layers": 13, "left_out": ["Hf(N(CH3)2)4(NH3)* → Hf(HN(CH3)2)(N(CH3)2)3(NH2)*"]}, "how_steps_are_given": "Each functional's list is the reaction energy and the barrier (electronic, in eV), and log10 of the rate constant per second at 200, 300 and 400 °C. All are for the bare face, and count from reactants that lie apart, so crowding changes them. A rate is the constant times each reactant's coverage, and a landing's is for one site at its dose's pressure. The bonds and the prefactor are rev-vdW-DF2's, and the prefactor goes with the electronic barrier at 300 °C. The lists of fastest steps rank only scissions, chosen transfers and desorption, and not additions or most other reverse steps, which may be faster.", "cycle": {"simulation": "rev-vdW-DF2's at 300 °C", "outcome": "self-limited growth, off the film's composition", "its last cycle's balance for each Hf atom, to two figures, without traces but with side reactions, which an endless supply of gas can make huge": "Hf(N(CH3)2)4(g) + 1300 (CH3)2NNH2(g) → 0.33 Hf3N4(s) + 1300 CH3NCH2(g) + 0.25 C2H4(g) + 0.59 CH2NH(g) + 4.1 HCN(g) + 870 H2(g) + 280 N2(g) + 700 NH3(g)", "route": "One closed route along that cycle's net flows, for one unit of Hf3N4. Others run beside it, so its net reaction needn't be the balance.", "net": {"reaction": "3 Hf(N(CH3)2)4(g) + 5 (CH3)2NNH2(g) → Hf3N4(s) + 17 CH3NCH2(g) + 12 H2(g) + NH3(g)", "electronic energy, and free energy at 200, 300 and 400 °C with each gas at 1 bar, in eV": {"rev-vdW-DF2": [10.03, -8.09, -11.09, -14.12], "r²SCAN+rVV10": [11.57, -6.55, -9.55, -12.58], "optB88-vdW": [9.67, -8.45, -11.45, -14.48], "RPBE": [8.38, -9.74, -12.74, -15.77]}, "agreement": "The functionals agree on the sign at 300 °C, where they differ by up to 3.19 eV, or 28% of its mean size."}, "doses": [{"dose": "Hf(N(CH3)2)4", "sum": "3 Hf(N(CH3)2)4(g) → 3 Hf(CH3NCH2)(N(CH3)2)* + 6 CH3NCH2(g) + 9/2 H2(g)", "steps": [{"step": "Hf(N(CH3)2)4(g) → Hf(N(CH3)2)4*", "times": "3", "rev-vdW-DF2": [-3.17, 0.0, 3.6, 3.6, 3.6], "r²SCAN+rVV10": [-3.81, 0.0, 3.6, 3.6, 3.6], "optB88-vdW": [-3.47, 0.0, 3.6, 3.6, 3.6], "RPBE": [-0.12, 0.0, -6.0, -6.0, -6.0]}, {"step": "Hf(N(CH3)2)4* → Hf(CH3NCH2)(N(CH3)2)3* + H*", "times": "3", "rev-vdW-DF2": [-0.67, 0.41, 9.3, 9.8, 10.2], "r²SCAN+rVV10": [-1.0, 0.29, 10.6, 10.9, 11.1], "optB88-vdW": [-0.76, 0.42, 9.3, 9.8, 10.2], "RPBE": [-0.7, 0.45, 8.9, 9.5, 9.9], "bonds_at_the_saddle": "C–H 1.45 Å", "log10_prefactor": 13.4}, {"step": "Hf(CH3NCH2)(N(CH3)2)3* → Hf(N(CH3)2)3* + CH3NCH2*", "times": "3", "note": "Its lowest proposed path had no saddle. Any further barrier is the height of a pose on that path over the lowest one.", "rev-vdW-DF2": [0.69, 1.29, -0.5, 1.9, 3.5], "r²SCAN+rVV10": [0.59, 1.31, -0.6, 1.7, 3.4], "optB88-vdW": [0.59, 1.24, 0.0, 2.3, 3.9], "RPBE": [0.11, 1.24, 0.0, 2.3, 3.9], "log10_prefactor": 13.2}, {"step": "Hf(N(CH3)2)3* → Hf(N(CH3)2)2* + N(CH3)2*", "times": "3", "rev-vdW-DF2": [0.11, 1.05, 2.1, 4.1, 5.4], "r²SCAN+rVV10": [0.07, 1.09, 1.7, 3.7, 5.2], "optB88-vdW": [0.07, 1.04, 2.2, 4.2, 5.5], "RPBE": [0.14, 0.9, 3.7, 5.4, 6.6], "bonds_at_the_saddle": "Hf–N 3.33 Å", "log10_prefactor": 13.3}, {"step": "Hf(N(CH3)2)2* → Hf(CH3NCH2)(N(CH3)2)* + H*", "times": "3", "rev-vdW-DF2": [0.07, 0.58, 8.0, 8.8, 9.4], "r²SCAN+rVV10": [-0.16, 0.57, 8.0, 8.9, 9.5], "optB88-vdW": [-0.02, 0.64, 7.4, 8.3, 9.0], "RPBE": [-0.31, 0.58, 8.0, 8.8, 9.4], "bonds_at_the_saddle": "C–H 1.51 Å", "log10_prefactor": 13.9}, {"step": "N(CH3)2* → CH3NCH2* + H*", "times": "3", "rev-vdW-DF2": [0.17, 0.8, 4.2, 5.6, 6.5], "r²SCAN+rVV10": [-0.11, 0.85, 3.7, 5.1, 6.1], "optB88-vdW": [0.03, 0.78, 4.5, 5.8, 6.7], "RPBE": [0.11, 0.99, 2.2, 3.9, 5.1], "bonds_at_the_saddle": "C–H 2.09 Å", "log10_prefactor": 12.6}, {"step": "CH3NCH2* → CH3NCH2(g)", "times": "6", "rev-vdW-DF2": [1.97, 1.97, -3.6, 0.0, 2.5], "r²SCAN+rVV10": [2.43, 2.43, -8.5, -4.1, -1.0], "optB88-vdW": [2.15, 2.15, -5.5, -1.6, 1.1], "RPBE": [1.34, 1.34, 3.1, 5.5, 7.2], "log10_prefactor": 17.3}, {"step": "2 H* → H2*", "times": "9/2", "rev-vdW-DF2": [0.57, 1.15, 0.9, 3.0, 4.5], "r²SCAN+rVV10": [0.92, 1.37, -1.5, 1.1, 2.9], "optB88-vdW": [0.73, 1.28, -0.5, 1.8, 3.5], "RPBE": [0.76, 1.35, -1.2, 1.3, 3.0], "bonds_at_the_saddle": "H–H 1.17 Å", "log10_prefactor": 13.1}, {"step": "H2* → H2(g)", "times": "9/2", "rev-vdW-DF2": [0.15, 0.15, 12.4, 12.5, 12.6], "r²SCAN+rVV10": [0.22, 0.22, 11.7, 11.9, 12.1], "optB88-vdW": [0.16, 0.16, 12.3, 12.5, 12.5], "RPBE": [-0.05, 0.0, 13.0, 13.1, 13.1], "log10_prefactor": 13.9}]}, {"dose": "(CH3)2NNH2", "sum": "3 Hf(CH3NCH2)(N(CH3)2)* + 5 (CH3)2NNH2(g) → Hf3N4(s) + 11 CH3NCH2(g) + 15/2 H2(g) + NH3(g)", "steps": [{"step": "(CH3)2NNH2(g) → (CH3)2NNH2*", "times": "5", "rev-vdW-DF2": [-1.43, 0.0, 5.0, 5.0, 4.9], "r²SCAN+rVV10": [-1.62, 0.0, 5.0, 5.0, 4.9], "optB88-vdW": [-1.54, 0.0, 5.0, 5.0, 4.9], "RPBE": [-0.29, 0.0, 2.4, 2.1, 1.9]}, {"step": "(CH3)2NNH2* → CH3N(CH3)NH* + H*", "rev-vdW-DF2": [-0.84, 0.62, 7.7, 8.6, 9.2], "r²SCAN+rVV10": [-1.16, 0.58, 8.0, 8.8, 9.4], "optB88-vdW": [-1.01, 0.65, 7.3, 8.2, 8.9], "RPBE": [-1.01, 0.66, 7.2, 8.2, 8.9], "bonds_at_the_saddle": "N–H 1.39 Å", "log10_prefactor": 14.0}, {"step": "(CH3)2NNH2* → N(CH3)2* + NH2*", "times": "4", "rev-vdW-DF2": [-2.49, 0.25, 11.4, 11.8, 12.1], "r²SCAN+rVV10": [-2.87, 0.29, 11.1, 11.5, 11.8], "optB88-vdW": [-2.67, 0.2, 11.9, 12.2, 12.4], "RPBE": [-2.81, 0.24, 11.5, 11.9, 12.1], "bonds_at_the_saddle": "N–N 1.72 Å", "log10_prefactor": 14.0}, {"step": "CH3N(CH3)NH* → N(CH3)2* + NH*", "rev-vdW-DF2": [-1.0, 0.79, 6.0, 7.4, 8.3], "r²SCAN+rVV10": [-1.3, 0.76, 6.3, 7.6, 8.5], "optB88-vdW": [-1.19, 0.7, 6.9, 8.1, 9.0], "RPBE": [-1.46, 0.74, 6.5, 7.8, 8.7], "bonds_at_the_saddle": "N–N 1.93 Å", "log10_prefactor": 14.3}, {"step": "NH2* + NH* → NH3* + N*", "rev-vdW-DF2": [1.4, 1.4, -1.7, 1.1, 3.0], "r²SCAN+rVV10": [1.51, 1.51, -2.9, 0.1, 2.2], "optB88-vdW": [1.45, 1.45, -2.3, 0.6, 2.6], "RPBE": [1.52, 1.52, -2.9, 0.0, 2.1], "bonds_at_the_saddle": "N–H 1.44 Å, N–H 1.26 Å", "log10_prefactor": 13.4}, {"step": "NH3* → NH3(g)", "rev-vdW-DF2": [1.07, 1.07, 4.5, 6.3, 7.5], "r²SCAN+rVV10": [1.17, 1.17, 3.4, 5.4, 6.7], "optB88-vdW": [1.11, 1.11, 4.1, 5.9, 7.2], "RPBE": [0.59, 0.59, 9.6, 10.5, 11.1], "log10_prefactor": 15.7}, {"step": "Hf(CH3NCH2)(N(CH3)2)* + H* → Hf(N(CH3)2)2*", "times": "3", "rev-vdW-DF2": [-0.07, 0.51, 6.5, 7.5, 8.2], "r²SCAN+rVV10": [0.16, 0.74, 4.1, 5.5, 6.5], "optB88-vdW": [0.02, 0.66, 5.0, 6.2, 7.1], "RPBE": [0.31, 0.89, 2.5, 4.2, 5.4], "bonds_at_the_saddle": "C–H 1.51 Å", "log10_prefactor": 12.0}, {"step": "Hf(N(CH3)2)2* + NH2* → Hf(N(CH3)2)2(NH2)*", "times": "3", "rev-vdW-DF2": [-0.31, 0.51, 7.9, 8.8, 9.5], "r²SCAN+rVV10": [-0.33, 0.56, 7.3, 8.3, 9.0], "optB88-vdW": [-0.26, 0.5, 8.0, 8.9, 9.5], "RPBE": [-0.22, 0.55, 7.4, 8.4, 9.1], "bonds_at_the_saddle": "Hf–N 3.06 Å", "log10_prefactor": 13.3}, {"step": "Hf(N(CH3)2)2(NH2)* + N(CH3)2* → Hf(N(CH3)2)3(NH2)*", "times": "3", "rev-vdW-DF2": [-0.67, 0.56, 6.0, 7.0, 7.8], "r²SCAN+rVV10": [-0.58, 0.71, 4.4, 5.7, 6.6], "optB88-vdW": [-0.63, 0.58, 5.7, 6.8, 7.6], "RPBE": [-0.56, 0.5, 6.6, 7.6, 8.2], "bonds_at_the_saddle": "Hf–N 3.39 Å", "log10_prefactor": 11.9}, {"step": "Hf(N(CH3)2)3(NH2)* → Hf(N(CH3)2)3(NH)* + H*", "times": "3", "rev-vdW-DF2": [-0.39, 1.28, 1.6, 3.7, 5.1], "r²SCAN+rVV10": [-0.64, 1.3, 1.3, 3.5, 4.9], "optB88-vdW": [-0.55, 1.27, 1.7, 3.7, 5.2], "RPBE": [-0.69, 1.32, 1.2, 3.3, 4.8], "bonds_at_the_saddle": "N–H 1.47 Å", "log10_prefactor": 14.9}, {"step": "Hf(N(CH3)2)3(NH)* → Hf(N(CH3)2)3N* + H*", "times": "3", "rev-vdW-DF2": [0.21, 1.6, -3.4, -0.6, 1.3], "r²SCAN+rVV10": [0.02, 1.64, -3.7, -0.9, 1.1], "optB88-vdW": [0.08, 1.6, -3.3, -0.5, 1.4], "RPBE": [0.02, 1.63, -3.6, -0.8, 1.2], "bonds_at_the_saddle": "N–H 1.53 Å", "log10_prefactor": 13.5}, {"step": "Hf(N(CH3)2)3N* → Hf(N(CH3)2)2N* + N(CH3)2*", "times": "3", "rev-vdW-DF2": [0.2, 1.13, 1.2, 3.3, 4.8], "r²SCAN+rVV10": [0.19, 1.19, 0.5, 2.7, 4.2], "optB88-vdW": [0.19, 1.12, 1.3, 3.3, 4.8], "RPBE": [0.35, 1.05, 2.1, 4.0, 5.4], "bonds_at_the_saddle": "Hf–N 3.48 Å", "log10_prefactor": 13.2}, {"step": "Hf(N(CH3)2)2N* → Hf(N(CH3)2)N* + N(CH3)2*", "times": "3", "rev-vdW-DF2": [1.08, 1.4, -1.6, 0.9, 2.7], "r²SCAN+rVV10": [1.05, 1.48, -2.5, 0.2, 2.1], "optB88-vdW": [1.04, 1.39, -1.5, 1.0, 2.8], "RPBE": [0.72, 1.41, -1.8, 0.8, 2.6], "bonds_at_the_saddle": "Hf–N 3.52 Å", "log10_prefactor": 13.2}, {"step": "Hf(N(CH3)2)N* → HfN* + N(CH3)2*", "times": "3", "rev-vdW-DF2": [0.63, 0.94, 3.2, 4.9, 6.1], "r²SCAN+rVV10": [0.68, 0.97, 2.8, 4.6, 5.8], "optB88-vdW": [0.58, 0.91, 3.6, 5.2, 6.3], "RPBE": [0.31, 0.86, 4.0, 5.6, 6.6], "bonds_at_the_saddle": "Hf–N 3.29 Å", "log10_prefactor": 13.1}, {"step": "N(CH3)2* → CH3NCH2* + H*", "times": "11", "values": "as above"}, {"step": "CH3NCH2* → CH3NCH2(g)", "times": "11", "values": "as above"}, {"step": "HfN* → HfN(s), as at a kink, with no saddle by assumption", "times": "3", "reaction_energy_eV": {"rev-vdW-DF2": -3.27, "r²SCAN+rVV10": -3.31, "optB88-vdW": -3.12, "RPBE": -2.89}}, {"step": "3 HfN(s) + N* → Hf3N4(s)", "reaction_energy_eV": {"rev-vdW-DF2": -1.29, "r²SCAN+rVV10": -1.35, "optB88-vdW": -1.24, "RPBE": -0.97}}, {"step": "2 H* → H2*", "times": "15/2", "values": "as above"}, {"step": "H2* → H2(g)", "times": "15/2", "values": "as above"}]}]}, "competing_reactions": {"fastest_steps_of_each_reactant_and_ligand": {"Hf(N(CH3)2)4*": [{"step": "Hf(N(CH3)2)4* → Hf(CH3NCH2)(N(CH3)2)3* + H*", "values": "as above"}, {"step": "Hf(N(CH3)2)4* → Hf(N(CH3)2)3* + N(CH3)2*", "rev-vdW-DF2": [-0.15, 0.64, 6.6, 7.8, 8.5], "r²SCAN+rVV10": [-0.3, 0.58, 7.3, 8.3, 9.0], "optB88-vdW": [-0.2, 0.63, 6.8, 7.9, 8.7], "RPBE": [-0.7, 0.6, 7.1, 8.1, 8.9], "bonds_at_the_saddle": "Hf–N 3.54 Å", "log10_prefactor": 13.4}, {"step": "Hf(N(CH3)2)4* + H* → Hf(N(CH3)2)3* + HN(CH3)2*", "note": "Its top is the highest of several saddles.", "rev-vdW-DF2": [0.29, 1.6, -5.5, -2.5, -0.4], "r²SCAN+rVV10": [0.42, 1.75, -7.1, -3.8, -1.5], "optB88-vdW": [0.4, 1.76, -7.2, -3.9, -1.5], "RPBE": [-0.02, 1.73, -6.9, -3.6, -1.3], "bonds_at_the_saddle": "Hf–N 2.26 Å, N–H 1.25 Å", "log10_prefactor": 11.6}, {"step": "Hf(N(CH3)2)4* → Hf(N(CH3)2)4(g)", "rev-vdW-DF2": [3.17, 3.17, -9.9, -4.2, -0.2], "r²SCAN+rVV10": [3.81, 3.81, -16.7, -9.8, -5.0], "optB88-vdW": [3.47, 3.47, -13.1, -6.8, -2.4], "RPBE": [0.12, 0.12, 13.0, 13.1, 13.1], "log10_prefactor": 23.7}], "(CH3)2NNH2*": [{"step": "(CH3)2NNH2* → N(CH3)2* + NH2*", "values": "as above"}, {"step": "(CH3)2NNH2* → CH3N(CH3)NH* + H*", "values": "as above"}, {"step": "(CH3)2NNH2* → (CH3)2NNH2(g)", "rev-vdW-DF2": [1.43, 1.43, 3.5, 6.0, 7.7], "r²SCAN+rVV10": [1.62, 1.62, 1.4, 4.2, 6.2], "optB88-vdW": [1.54, 1.54, 2.3, 5.0, 6.8], "RPBE": [0.29, 0.29, 13.0, 13.1, 13.1], "log10_prefactor": 18.5}], "N(CH3)2*": [{"step": "N(CH3)2* → CH3NCH2* + H*", "values": "as above"}]}, "the_precursor_alone": {"about": "One dose and purge of the precursor on the clean face at 400 °C, in rev-vdW-DF2's simulation.", "gases_given_off_less_taken_up_per_nm2": {"H2(g)": 13, "CH3NCH2(g)": 5.4, "HCN(g)": 3.4, "Hf(N(CH3)2)4(g)": -3.2, "C2H4(g)": 2.6, "CH3(g)": 0.58, "C2H2(g)": 0.07}, "left_on_each_nm2": {"CN*": 2.7, "Hf*": 2.5, "Hf(CH3NCH2)(N(CH3)2)*": 0.58, "CH3*": 0.11}, "one_of_its_routes": "Hf(N(CH3)2)4(g) → Hf(CH3NCH2)(N(CH3)2)* + 2 CH3NCH2(g) + 3/2 H2(g)", "steps": [{"step": "Hf(N(CH3)2)4(g) → Hf(N(CH3)2)4*", "values": "as above"}, {"step": "Hf(N(CH3)2)4* → Hf(CH3NCH2)(N(CH3)2)3* + H*", "values": "as above"}, {"step": "Hf(CH3NCH2)(N(CH3)2)3* → Hf(N(CH3)2)3* + CH3NCH2*", "values": "as above"}, {"step": "Hf(N(CH3)2)3* → Hf(N(CH3)2)2* + N(CH3)2*", "values": "as above"}, {"step": "Hf(N(CH3)2)2* → Hf(CH3NCH2)(N(CH3)2)* + H*", "values": "as above"}, {"step": "N(CH3)2* → CH3NCH2* + H*", "values": "as above"}, {"step": "CH3NCH2* → CH3NCH2(g)", "times": "2", "values": "as above"}, {"step": "2 H* → H2*", "times": "3/2", "values": "as above"}, {"step": "H2* → H2(g)", "times": "3/2", "values": "as above"}]}, "by_thermodynamics": {"about": "Each reactant's most favourable overall reaction by itself or with the film, whatever its rate, among the calculated solids and this network's gases, by rev-vdW-DF2's free energy at 300 °C.", "Hf(N(CH3)2)4": {"reaction": "8 HfN(s) + Hf(N(CH3)2)4(g) → 3 Hf3N4(s) + 2 C(s) + 6 CH4(g)", "electronic energy, and free energy at 200, 300 and 400 °C with each gas at 1 bar, in eV": {"rev-vdW-DF2": [-6.84, -9.88, -10.42, -10.93], "r²SCAN+rVV10": [-8.28, -11.33, -11.86, -12.38], "optB88-vdW": [-7.22, -10.26, -10.79, -11.31], "RPBE": [-5.76, -8.8, -9.34, -9.85]}, "agreement": "The functionals agree on the sign at 300 °C, where they differ by up to 2.52 eV, or 24% of its mean size."}, "(CH3)2NNH2": {"reaction": "6 HfN(s) + (CH3)2NNH2(g) → 2 Hf3N4(s) + 2 CH4(g)", "electronic energy, and free energy at 200, 300 and 400 °C with each gas at 1 bar, in eV": {"rev-vdW-DF2": [-3.54, -4.15, -4.24, -4.33], "r²SCAN+rVV10": [-4.45, -5.06, -5.15, -5.24], "optB88-vdW": [-3.92, -4.53, -4.62, -4.71], "RPBE": [-3.03, -3.64, -3.73, -3.82]}, "agreement": "The functionals agree on the sign at 300 °C, where they differ by up to 1.42 eV, or 32% of its mean size."}}, "decomposition_in_the_gas": {"method": "Single points in Gaussian bases in our DFT code, on PBE0-D3(BJ) structures, for the single steps that a search with the learned potential OrbMol-v2 found likeliest. Saddles have transition-state theory's rates, and bonds that break without one a ceiling, from rejoining at every collision. The rates are for 10 Pa of the vapour in 100 Pa of N2, and are forward ones alone, so less is lost where the products rejoin. Surfaces, chains and routes of several steps aren't counted, and can be far faster. Against 5 measured rates of silanes' and aluminium alkyls' eliminations at high pressure, the rates were off by a mean factor of 18.1 in ωB97M-V, 19.8 in PBE0-D3(BJ) and 86.0 in r²SCAN-D4. As free-energy barriers, in ωB97M-V, 8 differences between them of over 0.2 eV (0.68 on average) were 29% off, and 100% had the right sign. So ωB97M-V missed our pass mark (tenfold, with differences under 50% off and 85% right in sign). No transition metal's rate was checked, nor the slowing at low pressure. These rates aren't in the simulation.", "Hf(N(CH3)2)4": {"fastest_at_400_°C": "Hf(N(CH3)2)4 → HfH(N(CH3)2)3 + CH3NCH2", "log10 of the calculated channels' forward rate per second at 200, 300 and 400 °C": {"ωB97M-V": [-6.4, -2.9, -0.3], "PBE0-D3(BJ)": [-7.8, -3.7, -0.5], "r²SCAN-D4": [-6.8, -3.3, -0.6], "ωB97M(2)": [-6.7, -3.2, -0.6]}}, "(CH3)2NNH2": {"fastest_at_400_°C": "(CH3)2NNH2 → N(CH3)2 + NH2", "log10 of a ceiling on the calculated channels' forward rate per second at 200, 300 and 400 °C": {"ωB97M-V": [-9.6, -4.9, -1.7], "PBE0-D3(BJ)": [-8.5, -4.0, -1.1], "r²SCAN-D4": [-6.3, -2.5, 0.1], "ωB97M(2)": [-10.2, -5.3, -2.0], "CCSD(T)": [-9.4, -4.7, -1.6]}}}}, "simulated_growth": {"about": "Simulated every 25 °C. Growth is the metal's atoms a nm² in the last cycle, and counts from 0.15. It's unlimited, as in chemical vapour deposition, if it's over 30 or if a dose of the precursor by itself still deposits over a quarter as much after 200 to 1,900 s of it, on the shared steps, which lack any traps or routes that this cycle's add. That deposit may then still be changing, by tenfold or more. What one reactant deposits otherwise is named at about that share, and etching is a net loss of the metal. Such rates assume an endless supply of gas. Self-limited growth needn't be saturated, since the cycle may clear the residues that stop a reactant by itself. A window is where growth is self-limited, the metal's share of the deposit is within 9 at.% of the film's, the precursor doesn't go on depositing with its residues, and no foreign solid is named. One is named only if it's favoured at the end of every dose (in unlimited growth, of the precursor's), among the elements and the incomplete set of compounds, nearly all binary, that were calculated. The face also has to hold over one atom a nm² of each of its foreign elements, even if only in whole ligands, so a solid may be favoured within a window too. Of several, the one that gains most for each of its atoms is named, though another may be more stable. Where the cycles swing, and no solid passes that test in all of them, one that passes it in over half of them is named. Here a deposit with over 7 N for 6 Hf is off the film's composition too, since Hf3N4 would otherwise count as HfN. All four functionals put every checked deposition from a halide, a carbonyl or RuO4 too far uphill, by about half of its enthalpy's mean size, so a lack of growth, or etching, may be false even where they agree.", "doubt": "On a nitride the model has only some of the states through which a real cycle may run, and the metal has to lose its halogens and organic ligands before it joins the film. That can decide the outcome, so a lack of growth may be false. In rev-vdW-DF2 a deposit of another composition grows at 225 to 650 °C, which doesn't count as the film. At 225 °C the solids gain 1.3 N for each Hf. What the precursor deposits by itself may be the film, or a solid that would soon cover the face, though it grows at this face's rates. The precursor's carbon has no sink in the model's main runs, so any that stays shuts the face, and limits the growth by assumption. A lack of deposition by the precursor alone, or a window's upper end, is therefore no sign that it's stable. In the other limit, if its carbon can also become graphite with no barrier, which may be too easy, the precursor alone first goes on depositing at 350 °C in rev-vdW-DF2. Only bare C atoms and chains become graphite, so any other fragments can jam the face, and delay that by over 100 K. Near or below the simulated amounts of NH2*, DFT's layers rebuild the face or react, so their saturation is unsure, and a real face may go on reacting.", "rev-vdW-DF2": {"outcomes": {"50 to 200 °C": "no growth of HfN", "225 to 300 °C": "self-limited growth, off the film's composition", "325 to 350 °C": "self-limited growth, off the film's composition, with solid C favoured", "375 to 550 °C": "unlimited growth, off the film's composition, with solid C favoured", "575 to 650 °C": "unlimited growth, off the film's composition, with solid HfC favoured"}, "°C": [100, 150, 200, 250, 300, 350, 400], "Hf in a cycle": [0, 0, 0.019, 0.51, 2.2, 2.1, 3.1], "N in a cycle": [0, 0, 0.025, 0.68, 2.9, 2.8, 4.2], "Hf from the precursor alone, with no sink for its carbon": [0, 0, 0, 0, 0, 0.32, 2.5], "Hf from the precursor alone, if its residues can form solids, and its carbon graphite, with no barrier": [0, 0, 0, 0, 0, 0.32, 2.5], "still_changing_in_the_last_cycle": "150 °C", "C left in broken ligands by its first dose": [2.9, 2.9, 3.2, 4.5, 4.4, 4.5, 4.1], "at_200_°C_where_the_cycles_give_no_growth": {"left_on_each_nm2": {"NH2*": 9.0, "Hf(N(CH3)2)3(NH)*": 1.1, "NH*": 0.34, "Hf(N(CH3)2)3N*": 0.32}, "most_limiting_step": "None was confirmed. Making Hf(N(CH3)2)2N* → Hf(N(CH3)2)N* + N(CH3)2* ten times faster both ways raises the growth a few cycles later from 0.019 to 0.038, the most of 39 tried that pile up no residue, but that gain fades. Over the last 20 of 200 more cycles the mean growth is 0.026 with that haste, and 0.019 without. No other step was followed so long."}}, "r²SCAN+rVV10": {"outcomes": {"50 to 150 °C": "no growth of HfN", "175 °C": "no growth of HfN, with solid C favoured", "200 to 250 °C": "no growth of HfN", "275 to 300 °C": "no growth of HfN, with solid C favoured", "325 to 375 °C": "self-limited growth, off the film's composition, with solid C favoured", "400 to 500 °C": "unlimited growth, off the film's composition, with solid C favoured", "525 to 650 °C": "unlimited growth, off the film's composition, with solid HfC favoured"}, "°C": [100, 150, 200, 250, 300, 350, 400], "Hf in a cycle": [0, 0, 0, 0.024, 0.092, 1.1, 2.4], "N in a cycle": [0, 0, 0, 0.032, 0.12, 1.5, 3.2], "Hf from the precursor alone, with no sink for its carbon": [0, 0, 0, 0, 0, 0.086, 0.82], "Hf from the precursor alone, if its residues can form solids, and its carbon graphite, with no barrier": [0, 0, 0, 0, 0, 0.086, 0.82], "C left in broken ligands by its first dose": [2.9, 2.9, 3.0, 5.5, 4.8, 4.8, 4.6], "at_300_°C_where_the_cycles_give_no_growth": {"left_on_each_nm2": {"CN*": 5.8, "NH2*": 5.4, "NH*": 2.2, "H*": 0.17}, "most_limiting_step": "HCN* → HCN(g), in the dose and purge of (CH3)2NNH2. Its barrier on the bare face is 2.22 eV. Made ten times faster both ways, it raises the growth a few cycles later from 0.092 to 0.32, the most of 45 tried that pile up no residue. Over the last 20 of 200 more cycles the mean growth is 0.32 with that haste, and 0.092 without."}}, "optB88-vdW": {"outcomes": {"50 to 225 °C": "no growth of HfN", "250 to 275 °C": "self-limited growth, off the film's composition", "300 °C": "self-limited growth, off the film's composition, with solid C favoured", "325 °C": "self-limited growth, off the film's composition", "350 to 500 °C": "unlimited growth, off the film's composition, with solid C favoured", "525 to 650 °C": "unlimited growth, off the film's composition, with solid HfC favoured"}, "°C": [100, 150, 200, 250, 300, 350, 400], "Hf in a cycle": [0, 0, 0.0074, 0.2, 1.6, 2.5, 5.4], "N in a cycle": [0, 0.0067, 0.0099, 0.27, 2.2, 3.3, 7.2], "Hf from the precursor alone, with no sink for its carbon": [0, 0, 0, 0, 0.086, 1.0, 5.4], "Hf from the precursor alone, if its residues can form solids, and its carbon graphite, with no barrier": [0, 0, 0, 0, 0.086, 1.0, 5.4], "where_the_layer_swings_from_cycle_to_cycle_so_that_the_last_ones'_mean_is_given": "200 °C", "C left in broken ligands by its first dose": [2.9, 2.9, 3.4, 4.6, 4.5, 4.5, 4.2], "at_225_°C_where_the_cycles_give_no_growth": {"left_on_each_nm2": {"NH2*": 8.1, "CN*": 4.7, "H*": 0.96, "NH*": 0.75}}}, "RPBE": {"outcomes": {"50 to 650 °C": "no growth of HfN"}, "°C": [100, 150, 200, 250, 300, 350, 400], "Hf in a cycle": [0, 0, 0, 0, 0, 0, 0], "N in a cycle": [0, 0, 0, 0, 0, 0, 0], "Hf from the precursor alone, with no sink for its carbon": [0, 0, 0, 0, 0, 0, 0], "Hf from the precursor alone, if its residues can form solids, and its carbon graphite, with no barrier": [0, 0, 0, 0, 0, 0, 0], "C left in broken ligands by its first dose": [0, 0, 0, 0, 0, 0, 0], "at_400_°C_where_the_cycles_give_no_growth": {"left_on_each_nm2": {"NH*": 0.5, "CN*": 0.32}, "most_limiting_step": "Hf(N(CH3)2)4* → Hf(CH3NCH2)(N(CH3)2)3* + H*, in the dose and purge of Hf(N(CH3)2)4. Its barrier on the bare face is 0.45 eV. Made ten times faster both ways, it raises the growth a few cycles later from 1.6e-08 to 1.5e-07, the most of 77 tried that pile up no residue. Over the last 20 of 200 more cycles the mean growth is 1.5e-07 with that haste, and 1.6e-08 without."}}, "rev-vdW-DF2, if every adsorbate crowds every other": {"50 to 225 °C": "no growth of HfN", "250 to 350 °C": "self-limited growth, off the film's composition", "375 to 575 °C": "unlimited growth, off the film's composition, with solid C favoured", "600 to 650 °C": "unlimited growth, off the film's composition, with solid HfC favoured"}}, "one_simulated_cycle": {"about": "Cycle 7 of rev-vdW-DF2's simulation at 300 °C, on each nm². Only the largest amounts are given.", "doses": [{"dose": "Hf(N(CH3)2)4", "gases_given_off_less_taken_up": {"CH3NCH2(g)": 5.8, "H2(g)": 3.5, "HCN(g)": 3.2, "Hf(N(CH3)2)4(g)": -2.3, "C2H4(g)": 0.34, "NH3(g)": 0.2, "CH3(g)": 0.08}, "left_after_its_purge": {"Hf(CH3NCH2)(N(CH3)2)*": 1.6, "CN*": 1.3}, "change_in_solids": {"HfN(s)": 0.78, "Hf3N4(s)": -0.024}}, {"dose": "(CH3)2NNH2", "gases_given_off_less_taken_up": {"(CH3)2NNH2(g)": -2800, "CH3NCH2(g)": 2800, "H2(g)": 1900, "NH3(g)": 1600, "N2(g)": 630, "HCN(g)": 5.7, "CH2NH(g)": 1.3}, "left_after_its_purge": {"CN*": 4.1, "NH2*": 0.69, "CH3*": 0.44, "NH*": 0.2}, "change_in_solids": {"HfN(s)": -0.77, "Hf3N4(s)": 0.76}}]}, "simulated_window_up_to_400_°C": {"rev-vdW-DF2": "none", "r²SCAN+rVV10": "none", "optB88-vdW": "none", "RPBE": "none", "agreement": "No functional has one.", "rev-vdW-DF2, if every adsorbate crowds every other": "none", "rev-vdW-DF2, if the steps whose tops weren't found have no barrier": "none", "self-limited growth, without the window's other conditions": {"rev-vdW-DF2": "225 to 350 °C", "r²SCAN+rVV10": "325 to 375 °C", "optB88-vdW": "250 to 325 °C", "RPBE": "none"}}}